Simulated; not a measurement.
{"formula": "ScTiAs", "space_group": "I4/mmm", "property": "electric field gradients and quadrupole couplings", "method": {"name": "r²SCAN", "program": "dft", "known_error": "In our tests on 74 crystals, none a known magnet or with a U, 83 quadrupole couplings lay typically 10% from the measured ones, but small ones can be far off, and in four salts with nearly degenerate d orbitals Fe's Mössbauer splittings were mostly 1.6 to 3 times too large."}, "notes": ["The gradients are for atoms at rest. Vzz is the tensor's principal value of largest size. A coupling is the size of eQVzz/h, for the isotope's tabulated quadrupole moment Q (Stone, IAEA, INDC(NDS)-0833, 2021).", "The remaining notes are on the crystal's structure and ground state.", "r²SCAN can give a metal moments that are too large, or that the real one lacks, and can choose the wrong order."], "caution": "Some of these results are doubtful; see the notes after them.", "values": {"sites": {"Sc": {"Vzz_1e21_V_per_m2": -2.35, "asymmetry": 0.01, "isotope": "45Sc", "quadrupole_coupling_size_MHz": 12.5, "highest_NQR_line_MHz": 2.67}, "Ti": {"Vzz_1e21_V_per_m2": -2.12, "asymmetry": 0.4, "isotope": "49Ti", "quadrupole_coupling_size_MHz": 12.7, "highest_NQR_line_MHz": 2.67}, "As": {"Vzz_1e21_V_per_m2": 2.3, "asymmetry": 0.04, "Vzz_axis": "along c (towards a neighbouring Sc)", "isotope": "75As", "quadrupole_coupling_size_MHz": 17.3, "highest_NQR_line_MHz": 8.66}}}, "structure": {"cell": {"a": 3.818, "c": 14.729}, "sites": [["Sc", "4e", 0, 0, 0.1768], ["Ti", "4c", 0, 0.5, 0], ["As", "4e", 0, 0, 0.367]], "relaxed_in": "r²SCAN", "starting_structure": "a calculated one from the Open Quantum Materials Database"}, "ground_state": {"method": "r²SCAN", "program": "dft", "energy_above_hull_meV_per_atom": 11, "magnetic_order": "antiferromagnetic"}, "notes_on_the_results": {"notes": ["Among the atoms of As, Vzz lies along 2 different directions.", "By Löwdin's projections, As's p orbital along the axis of Vzz holds 1.37 electrons, and the two across it 1.37 each on average. These counts move charge from anions to cations, so they compare only between sites with like neighbours, and to about 0.03 electron. In our tests an imbalance of under 0.2 electron followed the gradient poorly.", "At Sc and Ti, a coarser mesh of k-points may change the gradient by up to a quarter, or by 0.04 × 10²¹ V/m² where it is small.", "The gradients are those of the magnetic state, whose order, uneven filling of the orbitals or slight distortion can give a site a gradient or an asymmetry that the structure's symmetry forbids. Where it makes a site's atoms differ, the largest is given. Vzz runs from +1.82 to +2.30 at As and from −2.35 to −2.18 at Sc. An NQR line leaves out the hyperfine field of that order, which would split it.", "The remaining notes are on the crystal's structure and ground state.", "The crystal lies 11 meV per atom above another structure of this formula, one from Alexandria in space group P4/nmm.", "In its magnetic order, a distortion shifts atoms by up to 0.03 Å, which is averaged out in the structure that is given."]}, "run_times": {"this_property": ["r²SCAN single point with electric field gradients, 2 runs (24 atoms, spin-polarised): 89 s (245 k-points) and 2.0 min (420 k-points) on 16 vCPUs (AMD EPYC).", "r²SCAN single point (24 atoms, 200 k-points, spin-polarised): 1.8 min on 16 vCPUs (AMD EPYC).", "Together these used 86 vCPU-minutes."]}}